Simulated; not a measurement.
{"material": "P6₃/mmc CuS(0001) on P4/mmm FePt(001)", "family": "joints between two conductors", "design": {"substrate": "FePt", "film": "CuS", "fit": 1}, "method": "One abrupt interface between two stoichiometric slabs in vacuum, at 0 K, with the film strained to the substrate. Indices are on the axes of each space group's standard setting. Each crystal was relaxed beforehand in r²SCAN+rVV10 in VASP. The learned potential PET-MAD ranked its faces and endings, and with D3 chose the arrangement, and but for magnetic metals and some other magnets set the film's thinning and inner displacements and each slab's far face, which DFT holds as they are. r²SCAN+rVV10 in our DFT code (PAW, 480 eV, dipole correction) relaxed up to 6 Å on each side of the interface, and the same atoms of each slab alone, for up to three pairs of endings. The values are those of the pair with the highest work of separation less the cost of its two cuts, which is the potential's less what the bare slabs gain in DFT.", "check_against_measurements": {"summary": "The works were compared with published values for 30 pairs. The 6 pairs of solid elements, whose values rest on estimated surface energies, were 0.27 J/m² off (root mean square), but the 24 of a metal on a carbide, nitride or boride, mostly measured as liquid drops and then raised by 28% (the median by which the solid metals' calculated surface energies exceed their liquids' measured surface tensions), were 1.3 J/m² too high on average, and their differences hardly beat predicting none (1.15 against 1.26 J/m²). The work functions of 41 faces, nearly all of elements, were 0.31 eV off, and 0.11 eV too low on average. Works between other compounds, and the distance, are unchecked. About a fifth of the library was added after this comparison: most of its magnets, ordered alloys and semimetals, every crystal of over 24 atoms, and those with Pr, Nd or a noble gas.", "properties": {"work of separation": {"bar": "missed, with an error in a change of 1.18 J/m², against a bar of 0.45 and 1.44 for predicting no change", "least_change_taken_as_resolved": "1.45 J/m²"}, "contact potential": {"bar": "missed, with an error in a change of 0.41 eV, against a bar of 0.30 and 0.82 for predicting no change", "least_change_taken_as_resolved": "0.45 eV"}}}, "warnings": ["Nothing tests how far the two crystals would react in time, or whether this interface could be grown. Other faces, endings or oxygen contents can give very different values."], "caution": "Some of these results are doubtful; see the notes after them.", "substrate": {"formula": "FePt", "space_group": "P4/mmm", "lattice_lengths_A": [2.727, 2.727, 3.709], "face": "(001)", "cells_in_the_ending": 1, "outer_planes_before_relaxing": "Fe, Pt at 1.9 Å", "on_the_relaxed_bare_face": "each element's outermost atom lies at a depth of 0.0 Å for Fe and 1.8 Å for Pt", "bare_work_function_eV": 4.54}, "film": {"formula": "CuS", "space_group": "P6_3/mmc", "lattice_lengths_A": [3.755, 3.755, 16.253], "face": "(0001)", "cells_in_the_ending": 1, "outer_planes_before_relaxing": "Cu, S at 0.7 Å, S at 2.8 Å", "on_the_relaxed_bare_face": "each element's outermost atom lies at a depth of 0.0 Å for Cu and 0.2 Å for S", "note": "The lattice lengths are the unstrained crystal's, and the bare levels the strained film's.", "bare_work_function_eV": 3.83}, "fit": "3 cells of CuS(0001) on 5 of FePt(001), with [11-20] along [110], in 37.2 Å² and 76 atoms; the film is strained by +2.7% and −1.2% in the plane and −0.3% along its normal", "values": {"work_of_separation_J_per_m2": 3.77, "shortest_distance_across_A": 2.18, "contact_potential_eV": -0.71}, "standard_errors": {}, "definitions": {"work_of_separation_J_per_m2": "The energy to part the interface into two relaxed slabs, with the film still strained.", "shortest_distance_across_A": "The shortest distance between an atom of the substrate and one of the film.", "contact_potential_eV": "The film's work function less the substrate's, on the bare faces that join."}, "search": ["the learned potential PET-MAD, with D3's dispersion, relaxed 32 placings of 4 pairs of endings, and has a work of separation of 5.62 J/m² for this one", "FePt ends, before relaxing and in one cell of its face, in Fe, Pt at 1.9 Å", "CuS ends, before relaxing and in one cell of its face, in Cu, S at 0.7 Å, S at 2.8 Å", "the potential has no spin, and was given Cr in place of Fe", "in the search, ferromagnetic FePt kept its bulk's structure throughout"], "other_endings": ["in the same DFT with CuS ending in CuS, Cu at 2.3 Å, which ranks 1.13 J/m² behind: contact potential +1.12 eV and work of separation 2.65 J/m², with a bare work function of 5.66 eV for CuS and S–Fe nearest across (its joined cell's furthest atom, of Cu, moved 2.05 Å; less sure, for a rearranged joined cell)"], "bonding": "shortest distance across 2.18 Å (S–Fe, the film's atom first); contacts within 1.17 times their covalent radii and 0.7 Å of both atoms' shortest: S–Fe 21.5 per nm² at 2.18–2.57 Å, Cu–Fe 8.1 per nm² at 2.69–2.80 Å", "structure": {"cell_A": [[2.727, 2.727, 0.0], [-8.182, 5.454, 0.0], [0.0, 0.0, 43.2]], "symbols": "Pt Fe Pt Fe Pt Fe Pt Fe Pt Fe Pt Fe Pt Fe Pt Fe Pt Fe Pt Fe Pt Fe Pt Fe Pt Fe Pt Fe Pt Fe Pt Fe Pt Fe Pt Fe Pt Fe Pt Fe Cu S Cu S S Cu Cu S Cu S S Cu Cu S Cu S S Cu Cu S Cu S S Cu Cu S Cu S S Cu Cu S Cu S S Cu", "substrate_atoms": 40, "positions_from_the_learned_potential_A": [[-4.09, 6.82, 7.49], [-5.45, 5.45, 9.34], [-4.09, 6.82, 11.2], [-5.45, 5.45, 13.05], [-4.09, 6.82, 14.9], [-5.45, 5.45, 16.76], [-4.09, 6.82, 18.61], [-5.45, 5.45, 20.47], [-1.36, 4.09, 7.49], [-2.73, 2.73, 9.34], [-1.36, 4.09, 11.2], [-2.73, 2.73, 13.05], [-1.36, 4.09, 14.9], [-2.73, 2.73, 16.76], [-1.36, 4.09, 18.61], [-2.73, 2.73, 20.47], [-4.09, 4.09, 7.49], [-2.73, 5.45, 9.34], [-4.09, 4.09, 11.2], [-2.73, 5.45, 13.05], [-4.09, 4.09, 14.9], [-2.73, 5.45, 16.76], [-4.09, 4.09, 18.61], [-2.73, 5.45, 20.47], [1.36, 1.36, 7.49], [0.0, 0.0, 9.34], [1.36, 1.36, 11.2], [0.0, 0.0, 13.05], [1.36, 1.36, 14.9], [0.0, 0.0, 16.76], [1.36, 1.36, 18.61], [0.0, 0.0, 20.47], [-1.36, 1.36, 7.49], [0.0, 2.73, 9.34], [-1.36, 1.36, 11.2], [0.0, 2.73, 13.05], [-1.36, 1.36, 14.9], [0.0, 2.73, 16.76], [-1.36, 1.36, 18.61], [0.0, 2.73, 20.47], [-2.27, 3.25, 35.71], [-1.63, 5.34, 35.71], [-1.62, 5.35, 33.44], [-3.72, 4.71, 32.71], [-3.71, 4.71, 30.61], [-2.18, 3.17, 29.92], [-1.56, 5.28, 27.6], [-2.19, 3.19, 27.6], [-2.39, 3.25, 25.3], [-3.92, 4.64, 24.49], [-4.1, 6.81, 21.74], [-4.06, 4.11, 22.31], [1.37, 2.34, 35.71], [-0.72, 1.71, 35.71], [-0.71, 1.71, 33.44], [-0.08, 3.8, 32.71], [-0.08, 3.8, 30.61], [1.46, 2.27, 29.92], [-0.65, 1.65, 27.6], [1.45, 2.28, 27.6], [1.67, 2.39, 25.3], [-0.15, 3.77, 24.77], [-1.5, 4.26, 21.81], [-0.83, 1.77, 23.92], [-5.9, 4.16, 35.71], [-5.27, 6.25, 35.71], [-5.25, 6.25, 33.44], [-7.35, 5.62, 32.71], [-7.35, 5.62, 30.61], [-5.81, 4.08, 29.92], [-5.19, 6.19, 27.6], [-5.83, 4.1, 27.6], [-3.24, 6.7, 25.17], [-7.18, 5.85, 24.46], [-1.26, 1.27, 21.75], [-6.77, 6.72, 22.34]], "relaxed_positions_A": [[-4.09, 6.82, 7.49], [-5.45, 5.45, 9.34], [-4.09, 6.82, 11.2], [-5.45, 5.45, 13.05], [-4.09, 6.82, 14.9], [-5.45, 5.44, 16.75], [-4.1, 6.81, 18.55], [-5.53, 5.43, 20.39], [-1.36, 4.09, 7.49], [-2.73, 2.73, 9.34], [-1.36, 4.09, 11.2], [-2.73, 2.73, 13.05], [-1.36, 4.09, 14.9], [-2.74, 2.74, 16.77], [-1.36, 4.09, 18.68], [-2.69, 2.67, 20.52], [-4.09, 4.09, 7.49], [-2.73, 5.45, 9.34], [-4.09, 4.09, 11.2], [-2.73, 5.45, 13.05], [-4.09, 4.09, 14.9], [-2.71, 5.43, 16.76], [-4.08, 4.08, 18.65], [-2.8, 5.55, 20.45], [1.36, 1.36, 7.49], [0.0, 0.0, 9.34], [1.36, 1.36, 11.2], [0.0, 0.0, 13.05], [1.36, 1.36, 14.9], [-0.0, 0.0, 16.74], [1.35, 1.38, 18.6], [0.08, -0.06, 20.41], [-1.36, 1.36, 7.49], [0.0, 2.73, 9.34], [-1.36, 1.36, 11.2], [0.0, 2.73, 13.05], [-1.36, 1.36, 14.9], [-0.01, 2.76, 16.75], [-1.36, 1.38, 18.57], [0.11, 2.82, 20.5], [-1.97, 3.11, 36.23], [-1.34, 5.2, 36.23], [-1.32, 5.21, 33.95], [-3.42, 4.57, 33.22], [-3.42, 4.57, 31.12], [-1.88, 3.03, 30.44], [-1.26, 5.14, 28.12], [-1.9, 3.05, 28.12], [-2.17, 3.17, 25.75], [-3.68, 4.67, 25.08], [-4.83, 6.38, 22.23], [-3.59, 4.49, 22.86], [1.66, 2.2, 36.23], [-0.43, 1.57, 36.23], [-0.42, 1.57, 33.95], [0.21, 3.66, 33.22], [0.22, 3.66, 31.12], [1.75, 2.13, 30.44], [-0.35, 1.51, 28.12], [1.74, 2.14, 28.12], [1.68, 2.29, 25.77], [0.01, 3.72, 25.05], [-1.47, 5.14, 22.24], [-0.68, 1.7, 24.19], [-5.61, 4.02, 36.23], [-4.97, 6.11, 36.23], [-4.96, 6.11, 33.95], [-7.06, 5.48, 33.22], [-7.06, 5.48, 31.12], [-5.52, 3.94, 30.44], [-4.9, 6.05, 28.12], [-5.53, 3.96, 28.12], [-3.01, 6.72, 25.7], [-7.16, 5.69, 25.04], [-0.98, 1.37, 21.92], [-6.92, 5.75, 22.8]], "largest_force_eV_per_A": 0.075}, "notes_on_the_results": {"warnings": ["The joined cell has rearranged, moving an atom of S in CuS by 4.3 Å, and another search could end elsewhere.", "The crystals have begun to react or mix, and the values include that. These atoms have lost at least half of their shortest bonds to their own crystal, and are bonded to the other: 1 S of CuS (from S to Fe) and 1 S of CuS (from Cu to Fe)."]}, "run_times": ["structure search with the learned potential PET-MAD and D3 (76 atoms): 318 s on 16 vCPUs (AMD EPYC).", "r²SCAN+rVV10 relaxation of a slab in our DFT code, 7 runs (36 to 76 atoms): 25 to 1,766 s each on 16 vCPUs (AMD EPYC, Intel Xeon).", "r²SCAN+rVV10 single point of a slab in our DFT code (76 atoms): 332 s on 60 vCPUs (AMD EPYC).", "r²SCAN+rVV10 single point of a slab in our DFT code, 4 runs (36 to 76 atoms): 41 to 702 s each on 16 vCPUs (AMD EPYC, Intel Xeon).", "r²SCAN+rVV10 single point of a slab in our DFT code, with no result as it stopped with an error, 2 runs: 513 to 1,628 s each on 16 vCPUs (AMD EPYC)."]}